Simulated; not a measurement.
{"material": "amorphous Ga₀.₈Zr₀.₂O₁.₆ on 4H-SiC", "family": "amorphous insulators on GaN and silicon carbide", "design": {"channel": "4H-SiC", "host": "Ga", "guest": "Zr", "share": 0.2, "nitrogen": 0}, "what": "one periodic stack of amorphous Ga₀.₈Zr₀.₂O₁.₆ and 4H-SiC(0001), with two interfaces", "formula": "Ga32Zr8C120H24O76Si120", "method": "Quenched from the melt with the learned potential PET-MAD, and partly relaxed in r²SCAN with the channel's inner planes held. The barriers use this stack's line-up, HSE06 edges for the channel, and dielectric-dependent PBE0 edges for the vibrating glass. The channel is two mirrored halves, whose backs are capped with hydrogen and face each other across a gap.", "check_against_measurements": {"summary": "Barriers for holes were compared with 18 photoemission values from three groups, mostly of simple oxides on GaN. A change of insulator within one group's values was 0.63 eV off, against 1.03 eV for predicting no change, but among the metal oxides alone it was hardly better than predicting no change. Barriers for electrons failed the same check (1.6 eV off, no better than no change), and oxynitrides, the interface's own dipole and the other properties are unchecked.", "properties": {"barrier for holes": {"bar": "missed, with an error in a change of 0.63 eV, where 0.5 was allowed and predicting no change gives 1.03", "least_change_taken_as_resolved": "0.65 eV"}}, "failed": {"barrier for electrons": "an error in a change of 1.63 eV, against a bar of 0.50 and 1.60 for predicting no change"}}, "known_limit": "Against 12 measured cases on GaN and SiC, ten of this method's conduction edges were within about 0.8 eV, as often high as low. MgO's was about 3 eV too low, and that of an oxide of Al and Ti 1.5 eV too high. So a change in the barrier for electrons between insulators was no better than predicting none.", "caveats": ["By our own rule, a cell is partly crystallised if its cations' strongest Bragg peak is over half a perfect crystal's. Glassy ones have 0.15 to 0.4 of it, and some lie between.", "The hybrid's gaps of these glasses can miss those of real films by about 2 eV either way. Silica's is 9.9 eV against a measured 8.9 (Afanas'ev and Stesmans, 2000), and MgO's barriers on GaN are 2.3 eV for holes and 0.1 for electrons, against a measured 1.2 and 2.8 (Supardan and colleagues, 2019)."], "quench_ps": 13.8, "partly_crystallised": false, "strongest_bragg_peak_of_the_cations": 0.247, "barriers_ev": {"electrons": -0.671, "holes": 2.657}, "r2scan_gap_at_one_k_point_ev": 1.851, "largest_force_left_ev_angstrom": 0.08, "structure_from_learned_potential": {"lattice_angstrom": [[9.228, 5.328, 0.0], [-9.228, 5.328, 0.0], [0.0, 0.0, 44.965]], "sites_fractional": [["Si", 0.9946, 0.5025, 0.6118], ["Si", 0.165, 0.835, 0.6102], ["Si", 0.9998, 0.0047, 0.6114], ["Si", 0.1603, 0.3311, 0.6087], ["Si", 0.3324, 0.668, 0.6084], ["Si", 0.3312, 0.1663, 0.6089], ["Si", 0.4976, 0.4982, 0.6079], ["Si", 0.6627, 0.8335, 0.6107], ["Si", 0.4976, 0.0005, 0.6093], ["Si", 0.6645, 0.3354, 0.6092], ["Si", 0.8316, 0.6682, 0.6102], ["Si", 0.8295, 0.1677, 0.6102], ["C", 0.1633, 0.6664, 0.5964], ["C", 0.3319, 0.0005, 0.5953], ["C", 0.1651, 0.1674, 0.5954], ["C", 0.3296, 0.4987, 0.5951], ["C", 0.4986, 0.8352, 0.5953], ["C", 0.4982, 0.3325, 0.595], ["C", 0.6646, 0.6677, 0.5962], ["C", 0.8312, 0.0007, 0.5969], ["C", 0.6639, 0.1678, 0.5957], ["C", 0.8305, 0.5012, 0.5957], ["C", 0.9979, 0.8361, 0.5967], ["C", 0.9959, 0.3351, 0.5965], ["Si", 0.1655, 0.6663, 0.5541], ["Si", 0.333, 0.9998, 0.5535], ["Si", 0.1661, 0.1664, 0.5535], ["Si", 0.3324, 0.4995, 0.5533], ["Si", 0.4999, 0.8339, 0.5535], ["Si", 0.4999, 0.333, 0.5532], ["Si", 0.6666, 0.6672, 0.5538], ["Si", 0.833, 1.0, 0.5543], ["Si", 0.6662, 0.1669, 0.5536], ["Si", 0.833, 0.5002, 0.5538], ["Si", 0.9996, 0.8341, 0.5542], ["Si", 0.9991, 0.3339, 0.554], ["C", 0.1667, 0.5, 0.5396], ["C", 0.3333, 0.8333, 0.5396], ["C", 0.1667, 1.0, 0.5396], ["C", 0.3333, 0.3333, 0.5396], ["C", 0.5, 0.6667, 0.5396], ["C", 0.5, 0.1667, 0.5396], ["C", 0.6667, 0.5, 0.5396], ["C", 0.8333, 0.8333, 0.5396], ["C", 0.6667, 1.0, 0.5396], ["C", 0.8333, 0.3333, 0.5396], ["C", 0.0, 0.6667, 0.5396], ["C", 0.0, 0.1667, 0.5396], ["Si", 0.1667, 0.5, 0.4975], ["Si", 0.3333, 0.8333, 0.4975], ["Si", 0.1667, 1.0, 0.4975], ["Si", 0.3333, 0.3333, 0.4975], ["Si", 0.5, 0.6667, 0.4975], ["Si", 0.5, 0.1667, 0.4975], ["Si", 0.6667, 0.5, 0.4975], ["Si", 0.8333, 0.8333, 0.4975], ["Si", 0.6667, 1.0, 0.4975], ["Si", 0.8333, 0.3333, 0.4975], ["Si", 0.0, 0.6667, 0.4975], ["Si", 0.0, 0.1667, 0.4975], ["C", 0.1667, 0.6667, 0.4834], ["C", 0.3333, 0.0, 0.4834], ["C", 0.1667, 0.1667, 0.4834], ["C", 0.3333, 0.5, 0.4834], ["C", 0.5, 0.8333, 0.4834], ["C", 0.5, 0.3333, 0.4834], ["C", 0.6667, 0.6667, 0.4834], ["C", 0.8333, 0.0, 0.4834], ["C", 0.6667, 0.1667, 0.4834], ["C", 0.8333, 0.5, 0.4834], ["C", 0.0, 0.8333, 0.4834], ["C", 0.0, 0.3333, 0.4834], ["Si", 0.1667, 0.6667, 0.4415], ["Si", 0.3333, 0.0, 0.4415], ["Si", 0.1667, 0.1667, 0.4415], ["Si", 0.3333, 0.5, 0.4415], ["Si", 0.5, 0.8333, 0.4415], ["Si", 0.5, 0.3333, 0.4415], ["Si", 0.6667, 0.6667, 0.4415], ["Si", 0.8333, 0.0, 0.4415], ["Si", 0.6667, 0.1667, 0.4415], ["Si", 0.8333, 0.5, 0.4415], ["Si", 0.0, 0.8333, 0.4415], ["Si", 0.0, 0.3333, 0.4415], ["C", 1.0, 0.5, 0.4276], ["C", 0.1667, 0.8333, 0.4276], ["C", 0.0, 0.0, 0.4276], ["C", 0.1667, 0.3333, 0.4276], ["C", 0.3333, 0.6667, 0.4276], ["C", 0.3333, 0.1667, 0.4276], ["C", 0.5, 0.5, 0.4276], ["C", 0.6667, 0.8333, 0.4276], ["C", 0.5, 1.0, 0.4276], ["C", 0.6667, 0.3333, 0.4276], ["C", 0.8333, 0.6667, 0.4276], ["C", 0.8333, 0.1667, 0.4276], ["Si", 1.0, 0.5, 0.3855], ["Si", 0.1667, 0.8333, 0.3855], ["Si", 0.0, 0.0, 0.3855], ["Si", 0.1667, 0.3333, 0.3855], ["Si", 0.3333, 0.6667, 0.3855], ["Si", 0.3333, 0.1667, 0.3855], ["Si", 0.5, 0.5, 0.3855], ["Si", 0.6667, 0.8333, 0.3855], ["Si", 0.5, 1.0, 0.3855], ["Si", 0.6667, 0.3333, 0.3855], ["Si", 0.8333, 0.6667, 0.3855], ["Si", 0.8333, 0.1667, 0.3855], ["C", 0.1667, 0.6667, 0.3714], ["C", 0.3333, 0.0, 0.3714], ["C", 0.1667, 0.1667, 0.3714], ["C", 0.3333, 0.5, 0.3714], ["C", 0.5, 0.8333, 0.3714], ["C", 0.5, 0.3333, 0.3714], ["C", 0.6667, 0.6667, 0.3714], ["C", 0.8333, 0.0, 0.3714], ["C", 0.6667, 0.1667, 0.3714], ["C", 0.8333, 0.5, 0.3714], ["C", 0.0, 0.8333, 0.3714], ["C", 0.0, 0.3333, 0.3714], ["H", 0.1667, 0.6667, 0.3477], ["H", 0.3333, 0.0, 0.3477], ["H", 0.1667, 0.1667, 0.3477], ["H", 0.3333, 0.5, 0.3477], ["H", 0.5, 0.8333, 0.3477], ["H", 0.5, 0.3333, 0.3477], ["H", 0.6667, 0.6667, 0.3477], ["H", 0.8333, 0.0, 0.3477], ["H", 0.6667, 0.1667, 0.3477], ["H", 0.8333, 0.5, 0.3477], ["H", 0.0, 0.8333, 0.3477], ["H", 0.0, 0.3333, 0.3477], ["Si", 0.0043, 0.5052, 0.9982], ["Si", 0.1686, 0.8389, 0.9989], ["Si", 0.0046, 0.0074, 0.0012], ["Si", 0.167, 0.3355, 0.0], ["Si", 0.3335, 0.671, 0.9998], ["Si", 0.339, 0.1743, 0.9994], ["Si", 0.5015, 0.5045, 0.9999], ["Si", 0.6686, 0.8362, 1.0], ["Si", 0.505, 0.0029, 0.9997], ["Si", 0.6683, 0.3374, 0.0006], ["Si", 0.8357, 0.6749, 0.9986], ["Si", 0.8346, 0.1694, 0.9995], ["C", 0.1665, 0.6703, 0.0137], ["C", 0.3381, 0.0054, 0.0129], ["C", 0.1718, 0.1719, 0.0142], ["C", 0.3331, 0.5026, 0.0139], ["C", 0.5024, 0.8366, 0.0137], ["C", 0.503, 0.3384, 0.0144], ["C", 0.6681, 0.6704, 0.0138], ["C", 0.8348, 0.0042, 0.0142], ["C", 0.6696, 0.17, 0.014], ["C", 0.8369, 0.5059, 0.0124], ["C", 0.0022, 0.8386, 0.014], ["C", 0.0002, 0.3362, 0.0131], ["Si", 0.1661, 0.667, 0.0556], ["Si", 0.3342, 0.0009, 0.0554], ["Si", 0.168, 0.1676, 0.056], ["Si", 0.3332, 0.5003, 0.0557], ["Si", 0.5004, 0.8339, 0.0558], ["Si", 0.5003, 0.3341, 0.056], ["Si", 0.667, 0.6673, 0.0557], ["Si", 0.8333, 0.0007, 0.056], ["Si", 0.6672, 0.1669, 0.056], ["Si", 0.8344, 0.5015, 0.0552], ["Si", 0.0003, 0.8339, 0.0557], ["Si", 0.9999, 0.3339, 0.0556], ["C", 0.1667, 0.5, 0.0699], ["C", 0.3333, 0.8333, 0.0699], ["C", 0.1667, 1.0, 0.0699], ["C", 0.3333, 0.3333, 0.0699], ["C", 0.5, 0.6667, 0.0699], ["C", 0.5, 0.1667, 0.0699], ["C", 0.6667, 0.5, 0.0699], ["C", 0.8333, 0.8333, 0.0699], ["C", 0.6667, 1.0, 0.0699], ["C", 0.8333, 0.3333, 0.0699], ["C", 0.0, 0.6667, 0.0699], ["C", 0.0, 0.1667, 0.0699], ["Si", 0.1667, 0.5, 0.112], ["Si", 0.3333, 0.8333, 0.112], ["Si", 0.1667, 1.0, 0.112], ["Si", 0.3333, 0.3333, 0.112], ["Si", 0.5, 0.6667, 0.112], ["Si", 0.5, 0.1667, 0.112], ["Si", 0.6667, 0.5, 0.112], ["Si", 0.8333, 0.8333, 0.112], ["Si", 0.6667, 1.0, 0.112], ["Si", 0.8333, 0.3333, 0.112], ["Si", 0.0, 0.6667, 0.112], ["Si", 0.0, 0.1667, 0.112], ["C", 0.1667, 0.6667, 0.126], ["C", 0.3333, 0.0, 0.126], ["C", 0.1667, 0.1667, 0.126], ["C", 0.3333, 0.5, 0.126], ["C", 0.5, 0.8333, 0.126], ["C", 0.5, 0.3333, 0.126], ["C", 0.6667, 0.6667, 0.126], ["C", 0.8333, 0.0, 0.126], ["C", 0.6667, 0.1667, 0.126], ["C", 0.8333, 0.5, 0.126], ["C", 0.0, 0.8333, 0.126], ["C", 0.0, 0.3333, 0.126], ["Si", 0.1667, 0.6667, 0.168], ["Si", 0.3333, 0.0, 0.168], ["Si", 0.1667, 0.1667, 0.168], ["Si", 0.3333, 0.5, 0.168], ["Si", 0.5, 0.8333, 0.168], ["Si", 0.5, 0.3333, 0.168], ["Si", 0.6667, 0.6667, 0.168], ["Si", 0.8333, 0.0, 0.168], ["Si", 0.6667, 0.1667, 0.168], ["Si", 0.8333, 0.5, 0.168], ["Si", 0.0, 0.8333, 0.168], ["Si", 0.0, 0.3333, 0.168], ["C", 1.0, 0.5, 0.1819], ["C", 0.1667, 0.8333, 0.1819], ["C", 0.0, 0.0, 0.1819], ["C", 0.1667, 0.3333, 0.1819], ["C", 0.3333, 0.6667, 0.1819], ["C", 0.3333, 0.1667, 0.1819], ["C", 0.5, 0.5, 0.1819], ["C", 0.6667, 0.8333, 0.1819], ["C", 0.5, 1.0, 0.1819], ["C", 0.6667, 0.3333, 0.1819], ["C", 0.8333, 0.6667, 0.1819], ["C", 0.8333, 0.1667, 0.1819], ["Si", 1.0, 0.5, 0.224], ["Si", 0.1667, 0.8333, 0.224], ["Si", 0.0, 0.0, 0.224], ["Si", 0.1667, 0.3333, 0.224], ["Si", 0.3333, 0.6667, 0.224], ["Si", 0.3333, 0.1667, 0.224], ["Si", 0.5, 0.5, 0.224], ["Si", 0.6667, 0.8333, 0.224], ["Si", 0.5, 1.0, 0.224], ["Si", 0.6667, 0.3333, 0.224], ["Si", 0.8333, 0.6667, 0.224], ["Si", 0.8333, 0.1667, 0.224], ["C", 0.1667, 0.6667, 0.238], ["C", 0.3333, 0.0, 0.238], ["C", 0.1667, 0.1667, 0.238], ["C", 0.3333, 0.5, 0.238], ["C", 0.5, 0.8333, 0.238], ["C", 0.5, 0.3333, 0.238], ["C", 0.6667, 0.6667, 0.238], ["C", 0.8333, 0.0, 0.238], ["C", 0.6667, 0.1667, 0.238], ["C", 0.8333, 0.5, 0.238], ["C", 0.0, 0.8333, 0.238], ["C", 0.0, 0.3333, 0.238], ["H", 0.1667, 0.6667, 0.2618], ["H", 0.3333, 0.0, 0.2618], ["H", 0.1667, 0.1667, 0.2618], ["H", 0.3333, 0.5, 0.2618], ["H", 0.5, 0.8333, 0.2618], ["H", 0.5, 0.3333, 0.2618], ["H", 0.6667, 0.6667, 0.2618], ["H", 0.8333, 0.0, 0.2618], ["H", 0.6667, 0.1667, 0.2618], ["H", 0.8333, 0.5, 0.2618], ["H", 0.0, 0.8333, 0.2618], ["H", 0.0, 0.3333, 0.2618], ["Ga", 0.4893, 0.0553, 0.8855], ["Ga", 0.3061, 0.1017, 0.8296], ["O", 0.6792, 0.8448, 0.9634], ["Ga", 0.3512, 0.1068, 0.7292], ["O", 0.3485, 0.8487, 0.6929], ["Zr", 0.3423, 0.3912, 0.9329], ["O", 0.9763, 0.508, 0.6478], ["O", 0.8506, 0.9903, 0.9188], ["Zr", 0.1096, 0.1621, 0.6828], ["Zr", 0.9469, 0.9018, 0.8716], ["O", 0.3178, 0.3292, 0.6895], ["O", 0.637, 0.4707, 0.6944], ["O", 0.4557, 0.4734, 0.7461], ["O", 0.4823, 0.4794, 0.6445], ["O", 0.4115, 0.295, 0.8037], ["O", 0.171, 0.003, 0.6972], ["Ga", 0.7094, 0.0217, 0.8652], ["O", 0.8157, 0.1731, 0.6464], ["O", 0.6327, 0.7767, 0.7189], ["O", 0.7553, 0.6974, 0.8764], ["Ga", 0.7538, 0.9719, 0.7258], ["O", 0.268, 0.6159, 0.7459], ["O", 0.693, 0.4631, 0.8483], ["O", 0.1538, 0.3633, 0.8556], ["Ga", 0.1743, 0.8602, 0.9233], ["O", 0.9347, 0.0204, 0.7113], ["O", 0.347, 0.0241, 0.9126], ["O", 0.6103, 0.9839, 0.9018], ["O", 0.7089, 0.5269, 0.7606], ["O", 0.2671, 0.6548, 0.8161], ["Ga", 0.2932, 0.4944, 0.8285], ["O", 0.4617, 0.1515, 0.6924], ["Ga", 0.9822, 0.3601, 0.8687], ["Zr", 0.8186, 0.3671, 0.9304], ["Ga", 0.1545, 0.5413, 0.7789], ["O", 0.5441, 0.942, 0.7837], ["O", 0.6638, 0.3264, 0.9644], ["O", 0.1662, 0.0607, 0.799], ["O", 0.9916, 0.836, 0.7574], ["O", 0.2044, 0.3963, 0.792], ["Ga", 0.2391, 0.7494, 0.7245], ["O", 0.8325, 0.1667, 0.9613], ["O", 0.1724, 0.8442, 0.646], ["O", 0.0136, 0.0334, 0.6475], ["O", 0.1728, 0.7061, 0.9071], ["Zr", 0.9193, 0.615, 0.7524], ["O", 0.3544, 0.1908, 0.9627], ["Ga", 0.2456, 0.246, 0.7803], ["O", 0.7932, 0.1359, 0.7492], ["Zr", 0.5088, 0.8033, 0.6797], ["O", 0.8368, 0.6912, 0.9626], ["O", 0.0039, 0.7686, 0.8487], ["O", 0.1581, 0.3306, 0.646], ["O", 0.0108, 0.8681, 0.9121], ["Ga", 0.88, 0.8561, 0.9422], ["O", 0.4754, 0.1605, 0.8524], ["O", 0.8318, 0.6621, 0.6465], ["Ga", 0.001, 0.1746, 0.9358], ["Ga", 0.4823, 0.3296, 0.6717], ["Ga", 0.6273, 0.5923, 0.7246], ["O", 0.8208, 0.3441, 0.7017], ["O", 0.3323, 0.6793, 0.9644], ["Zr", 0.8589, 0.5519, 0.6787], ["O", 0.4974, 0.0026, 0.6466], ["O", 0.6157, 0.2255, 0.9117], ["O", 0.9671, 0.4433, 0.7615], ["O", 0.336, 0.1646, 0.6458], ["O", 0.0417, 0.6421, 0.7142], ["O", 0.8437, 0.6945, 0.7127], ["O", 0.0076, 0.4989, 0.9609], ["O", 0.2721, 0.905, 0.8183], ["O", 0.52, 0.9382, 0.851], ["Ga", 0.575, 0.5357, 0.864], ["O", 0.6564, 0.3346, 0.6469], ["Ga", 0.1612, 0.9027, 0.7802], ["O", 0.4787, 0.5835, 0.8378], ["O", 0.6466, 0.8283, 0.6468], ["Ga", 0.6337, 0.127, 0.7711], ["Ga", 0.4823, 0.1488, 0.9428], ["O", 0.9949, 0.5228, 0.8502], ["Ga", 0.2293, 0.2615, 0.8763], ["O", 0.6465, 0.0089, 0.6983], ["Ga", 0.6806, 0.9862, 0.9391], ["Ga", 0.3143, 0.9838, 0.6689], ["Ga", 0.5629, 0.3551, 0.7764], ["Ga", 0.8658, 0.5916, 0.8681], ["O", 0.2763, 0.9168, 0.7474], ["O", 0.4248, 0.3905, 0.8885], ["O", 0.2714, 0.506, 0.9161], ["Ga", 0.431, 0.8696, 0.8155], ["O", 0.5248, 0.0142, 0.9625], ["O", 0.9503, 0.3012, 0.9088], ["O", 0.8577, 0.5199, 0.9048], ["O", 0.0707, 0.6855, 0.7883], ["O", 0.2371, 0.1821, 0.7426], ["Zr", 0.6768, 0.1799, 0.6749], ["Ga", 0.1153, 0.7, 0.8302], ["Ga", 0.2988, 0.4586, 0.7262], ["O", 0.7865, 0.2256, 0.8561], ["O", 0.005, 0.0206, 0.965], ["Ga", 0.9948, 0.8861, 0.7176], ["O", 0.3833, 0.5955, 0.6956], ["O", 0.853, 0.9975, 0.853], ["Ga", 0.1948, 0.6017, 0.9356], ["O", 0.5246, 0.1983, 0.7514], ["O", 0.0985, 0.3271, 0.7147], ["O", 0.158, 0.3232, 0.9635], ["O", 0.3457, 0.6608, 0.6447], ["O", 0.1697, 0.8459, 0.9636], ["Ga", 0.9331, 0.3154, 0.7305], ["O", 0.4919, 0.4998, 0.964], ["Ga", 0.324, 0.4856, 0.6617], ["O", 0.676, 0.2812, 0.7977], ["O", 0.1623, 0.2042, 0.914], ["O", 0.1737, 0.0859, 0.859], ["Ga", 0.6642, 0.2839, 0.8384]]}, "structure_after_r2scan": {"lattice_angstrom": [[9.228, 5.328, 0.0], [-9.228, 5.328, 0.0], [0.0, 0.0, 44.965]], "sites_fractional": [["Si", 0.9952, 0.4979, 0.6112], ["Si", 0.1651, 0.8307, 0.6099], ["Si", 0.9991, 0.9997, 0.6108], ["Si", 0.16, 0.3263, 0.6085], ["Si", 0.3325, 0.6637, 0.6083], ["Si", 0.3302, 0.1621, 0.6089], ["Si", 0.4977, 0.4944, 0.608], ["Si", 0.663, 0.8296, 0.6101], ["Si", 0.4972, 0.9964, 0.6088], ["Si", 0.6647, 0.3309, 0.609], ["Si", 0.8317, 0.6636, 0.6104], ["Si", 0.8292, 0.1635, 0.6098], ["C", 0.1638, 0.6629, 0.5963], ["C", 0.3315, 0.9972, 0.5952], ["C", 0.1648, 0.1635, 0.5953], ["C", 0.3297, 0.4948, 0.5951], ["C", 0.4983, 0.8314, 0.5952], ["C", 0.4982, 0.3289, 0.5952], ["C", 0.6648, 0.6637, 0.5962], ["C", 0.8311, 0.9972, 0.5966], ["C", 0.6638, 0.1641, 0.5955], ["C", 0.8305, 0.4974, 0.5957], ["C", 0.9977, 0.8317, 0.5967], ["C", 0.9961, 0.3311, 0.5963], ["Si", 0.1657, 0.6657, 0.5539], ["Si", 0.333, 0.9994, 0.5534], ["Si", 0.1662, 0.1658, 0.5534], ["Si", 0.3324, 0.4988, 0.5532], ["Si", 0.4998, 0.8333, 0.5533], ["Si", 0.4998, 0.3323, 0.5532], ["Si", 0.6667, 0.6664, 0.5538], ["Si", 0.833, 0.9993, 0.554], ["Si", 0.6661, 0.1663, 0.5534], ["Si", 0.8329, 0.4996, 0.5537], ["Si", 0.9994, 0.8331, 0.5542], ["Si", 0.9992, 0.3332, 0.5538], ["C", 0.1667, 0.5, 0.5396], ["C", 0.3333, 0.8333, 0.5396], ["C", 0.1667, 1.0, 0.5396], ["C", 0.3333, 0.3333, 0.5396], ["C", 0.5, 0.6667, 0.5396], ["C", 0.5, 0.1667, 0.5396], ["C", 0.6667, 0.5, 0.5396], ["C", 0.8333, 0.8333, 0.5396], ["C", 0.6667, 1.0, 0.5396], ["C", 0.8333, 0.3333, 0.5396], ["C", 0.0, 0.6667, 0.5396], ["C", 0.0, 0.1667, 0.5396], ["Si", 0.1667, 0.5, 0.4975], ["Si", 0.3333, 0.8333, 0.4975], ["Si", 0.1667, 1.0, 0.4975], ["Si", 0.3333, 0.3333, 0.4975], ["Si", 0.5, 0.6667, 0.4975], ["Si", 0.5, 0.1667, 0.4975], ["Si", 0.6667, 0.5, 0.4975], ["Si", 0.8333, 0.8333, 0.4975], ["Si", 0.6667, 1.0, 0.4975], ["Si", 0.8333, 0.3333, 0.4975], ["Si", 0.0, 0.6667, 0.4975], ["Si", 0.0, 0.1667, 0.4975], ["C", 0.1667, 0.6667, 0.4834], ["C", 0.3333, 0.0, 0.4834], ["C", 0.1667, 0.1667, 0.4834], ["C", 0.3333, 0.5, 0.4834], ["C", 0.5, 0.8333, 0.4834], ["C", 0.5, 0.3333, 0.4834], ["C", 0.6667, 0.6667, 0.4834], ["C", 0.8333, 0.0, 0.4834], ["C", 0.6667, 0.1667, 0.4834], ["C", 0.8333, 0.5, 0.4834], ["C", 0.0, 0.8333, 0.4834], ["C", 0.0, 0.3333, 0.4834], ["Si", 0.1667, 0.6667, 0.4415], ["Si", 0.3333, 0.0, 0.4415], ["Si", 0.1667, 0.1667, 0.4415], ["Si", 0.3333, 0.5, 0.4415], ["Si", 0.5, 0.8333, 0.4415], ["Si", 0.5, 0.3333, 0.4415], ["Si", 0.6667, 0.6667, 0.4415], ["Si", 0.8333, 0.0, 0.4415], ["Si", 0.6667, 0.1667, 0.4415], ["Si", 0.8333, 0.5, 0.4415], ["Si", 0.0, 0.8333, 0.4415], ["Si", 0.0, 0.3333, 0.4415], ["C", 1.0, 0.5, 0.4276], ["C", 0.1667, 0.8333, 0.4276], ["C", 0.0, 0.0, 0.4276], ["C", 0.1667, 0.3333, 0.4276], ["C", 0.3333, 0.6667, 0.4276], ["C", 0.3333, 0.1667, 0.4276], ["C", 0.5, 0.5, 0.4276], ["C", 0.6667, 0.8333, 0.4276], ["C", 0.5, 1.0, 0.4276], ["C", 0.6667, 0.3333, 0.4276], ["C", 0.8333, 0.6667, 0.4276], ["C", 0.8333, 0.1667, 0.4276], ["Si", 1.0, 0.5, 0.3855], ["Si", 0.1667, 0.8333, 0.3855], ["Si", 0.0, 0.0, 0.3855], ["Si", 0.1667, 0.3333, 0.3855], ["Si", 0.3333, 0.6667, 0.3855], ["Si", 0.3333, 0.1667, 0.3855], ["Si", 0.5, 0.5, 0.3855], ["Si", 0.6667, 0.8333, 0.3855], ["Si", 0.5, 1.0, 0.3855], ["Si", 0.6667, 0.3333, 0.3855], ["Si", 0.8333, 0.6667, 0.3855], ["Si", 0.8333, 0.1667, 0.3855], ["C", 0.1667, 0.6667, 0.3714], ["C", 0.3333, 0.0, 0.3714], ["C", 0.1667, 0.1667, 0.3714], ["C", 0.3333, 0.5, 0.3714], ["C", 0.5, 0.8333, 0.3714], ["C", 0.5, 0.3333, 0.3714], ["C", 0.6667, 0.6667, 0.3714], ["C", 0.8333, 0.0, 0.3714], ["C", 0.6667, 0.1667, 0.3714], ["C", 0.8333, 0.5, 0.3714], ["C", 0.0, 0.8333, 0.3714], ["C", 0.0, 0.3333, 0.3714], ["H", 0.1667, 0.6667, 0.3477], ["H", 0.3333, 0.0, 0.3477], ["H", 0.1667, 0.1667, 0.3477], ["H", 0.3333, 0.5, 0.3477], ["H", 0.5, 0.8333, 0.3477], ["H", 0.5, 0.3333, 0.3477], ["H", 0.6667, 0.6667, 0.3477], ["H", 0.8333, 0.0, 0.3477], ["H", 0.6667, 0.1667, 0.3477], ["H", 0.8333, 0.5, 0.3477], ["H", 0.0, 0.8333, 0.3477], ["H", 0.0, 0.3333, 0.3477], ["Si", 0.0053, 0.5041, 0.9986], ["Si", 0.1682, 0.8371, 0.9994], ["Si", 0.0041, 0.005, 0.0014], ["Si", 0.1671, 0.3334, 0.0001], ["Si", 0.3338, 0.6697, 0.9999], ["Si", 0.3386, 0.1726, 1.0], ["Si", 0.5009, 0.5026, 0.9998], ["Si", 0.6679, 0.8337, 0.0004], ["Si", 0.5048, 0.0009, 0.0002], ["Si", 0.6687, 0.3364, 0.001], ["Si", 0.8353, 0.6727, 0.9987], ["Si", 0.834, 0.1678, 0.0], ["C", 0.1673, 0.6695, 0.0137], ["C", 0.3377, 0.0036, 0.013], ["C", 0.1711, 0.17, 0.0142], ["C", 0.333, 0.5014, 0.0136], ["C", 0.5021, 0.8347, 0.0139], ["C", 0.5033, 0.3374, 0.0144], ["C", 0.6677, 0.6681, 0.0138], ["C", 0.8346, 0.0025, 0.0142], ["C", 0.6692, 0.1688, 0.0142], ["C", 0.8374, 0.5046, 0.0124], ["C", 0.0018, 0.8367, 0.014], ["C", 0.0006, 0.3349, 0.0131], ["Si", 0.1662, 0.6667, 0.0556], ["Si", 0.3342, 0.0006, 0.0556], ["Si", 0.1679, 0.1673, 0.0561], ["Si", 0.333, 0.5, 0.0557], ["Si", 0.5003, 0.8334, 0.0559], ["Si", 0.5004, 0.334, 0.0561], ["Si", 0.6667, 0.6667, 0.0558], ["Si", 0.8332, 0.0004, 0.0561], ["Si", 0.6671, 0.1667, 0.0561], ["Si", 0.8344, 0.5013, 0.0553], ["Si", 0.0, 0.8335, 0.0558], ["Si", 0.9999, 0.3336, 0.0557], ["C", 0.1667, 0.5, 0.0699], ["C", 0.3333, 0.8333, 0.0699], ["C", 0.1667, 1.0, 0.0699], ["C", 0.3333, 0.3333, 0.0699], ["C", 0.5, 0.6667, 0.0699], ["C", 0.5, 0.1667, 0.0699], ["C", 0.6667, 0.5, 0.0699], ["C", 0.8333, 0.8333, 0.0699], ["C", 0.6667, 1.0, 0.0699], ["C", 0.8333, 0.3333, 0.0699], ["C", 0.0, 0.6667, 0.0699], ["C", 0.0, 0.1667, 0.0699], ["Si", 0.1667, 0.5, 0.112], ["Si", 0.3333, 0.8333, 0.112], ["Si", 0.1667, 1.0, 0.112], ["Si", 0.3333, 0.3333, 0.112], ["Si", 0.5, 0.6667, 0.112], ["Si", 0.5, 0.1667, 0.112], ["Si", 0.6667, 0.5, 0.112], ["Si", 0.8333, 0.8333, 0.112], ["Si", 0.6667, 1.0, 0.112], ["Si", 0.8333, 0.3333, 0.112], ["Si", 0.0, 0.6667, 0.112], ["Si", 0.0, 0.1667, 0.112], ["C", 0.1667, 0.6667, 0.126], ["C", 0.3333, 0.0, 0.126], ["C", 0.1667, 0.1667, 0.126], ["C", 0.3333, 0.5, 0.126], ["C", 0.5, 0.8333, 0.126], ["C", 0.5, 0.3333, 0.126], ["C", 0.6667, 0.6667, 0.126], ["C", 0.8333, 0.0, 0.126], ["C", 0.6667, 0.1667, 0.126], ["C", 0.8333, 0.5, 0.126], ["C", 0.0, 0.8333, 0.126], ["C", 0.0, 0.3333, 0.126], ["Si", 0.1667, 0.6667, 0.168], ["Si", 0.3333, 0.0, 0.168], ["Si", 0.1667, 0.1667, 0.168], ["Si", 0.3333, 0.5, 0.168], ["Si", 0.5, 0.8333, 0.168], ["Si", 0.5, 0.3333, 0.168], ["Si", 0.6667, 0.6667, 0.168], ["Si", 0.8333, 0.0, 0.168], ["Si", 0.6667, 0.1667, 0.168], ["Si", 0.8333, 0.5, 0.168], ["Si", 0.0, 0.8333, 0.168], ["Si", 0.0, 0.3333, 0.168], ["C", 1.0, 0.5, 0.1819], ["C", 0.1667, 0.8333, 0.1819], ["C", 0.0, 0.0, 0.1819], ["C", 0.1667, 0.3333, 0.1819], ["C", 0.3333, 0.6667, 0.1819], ["C", 0.3333, 0.1667, 0.1819], ["C", 0.5, 0.5, 0.1819], ["C", 0.6667, 0.8333, 0.1819], ["C", 0.5, 1.0, 0.1819], ["C", 0.6667, 0.3333, 0.1819], ["C", 0.8333, 0.6667, 0.1819], ["C", 0.8333, 0.1667, 0.1819], ["Si", 1.0, 0.5, 0.224], ["Si", 0.1667, 0.8333, 0.224], ["Si", 0.0, 0.0, 0.224], ["Si", 0.1667, 0.3333, 0.224], ["Si", 0.3333, 0.6667, 0.224], ["Si", 0.3333, 0.1667, 0.224], ["Si", 0.5, 0.5, 0.224], ["Si", 0.6667, 0.8333, 0.224], ["Si", 0.5, 1.0, 0.224], ["Si", 0.6667, 0.3333, 0.224], ["Si", 0.8333, 0.6667, 0.224], ["Si", 0.8333, 0.1667, 0.224], ["C", 0.1667, 0.6667, 0.238], ["C", 0.3333, 0.0, 0.238], ["C", 0.1667, 0.1667, 0.238], ["C", 0.3333, 0.5, 0.238], ["C", 0.5, 0.8333, 0.238], ["C", 0.5, 0.3333, 0.238], ["C", 0.6667, 0.6667, 0.238], ["C", 0.8333, 0.0, 0.238], ["C", 0.6667, 0.1667, 0.238], ["C", 0.8333, 0.5, 0.238], ["C", 0.0, 0.8333, 0.238], ["C", 0.0, 0.3333, 0.238], ["H", 0.1667, 0.6667, 0.2618], ["H", 0.3333, 0.0, 0.2618], ["H", 0.1667, 0.1667, 0.2618], ["H", 0.3333, 0.5, 0.2618], ["H", 0.5, 0.8333, 0.2618], ["H", 0.5, 0.3333, 0.2618], ["H", 0.6667, 0.6667, 0.2618], ["H", 0.8333, 0.0, 0.2618], ["H", 0.6667, 0.1667, 0.2618], ["H", 0.8333, 0.5, 0.2618], ["H", 0.0, 0.8333, 0.2618], ["H", 0.0, 0.3333, 0.2618], ["Ga", 0.4974, 0.0536, 0.8901], ["Ga", 0.3136, 0.0661, 0.8299], ["O", 0.6761, 0.839, 0.9637], ["Ga", 0.3596, 0.0854, 0.7294], ["O", 0.3532, 0.8348, 0.6928], ["Zr", 0.3409, 0.386, 0.9331], ["O", 0.9781, 0.4989, 0.6474], ["O", 0.8431, 0.9852, 0.9202], ["Zr", 0.1161, 0.144, 0.6818], ["Zr", 0.9528, 0.8687, 0.8698], ["O", 0.3208, 0.3177, 0.6896], ["O", 0.6387, 0.4551, 0.6937], ["O", 0.4619, 0.4631, 0.7452], ["O", 0.4822, 0.4732, 0.6447], ["O", 0.4214, 0.2581, 0.8038], ["O", 0.1745, 0.9841, 0.6971], ["Ga", 0.7078, 0.9852, 0.8658], ["O", 0.8144, 0.1652, 0.646], ["O", 0.6364, 0.7577, 0.7167], ["O", 0.7597, 0.6654, 0.8737], ["Ga", 0.7601, 0.9517, 0.7237], ["O", 0.2684, 0.5914, 0.7454], ["O", 0.6961, 0.4244, 0.8479], ["O", 0.1559, 0.3277, 0.8559], ["Ga", 0.1763, 0.8621, 0.9244], ["O", 0.9422, 0.999, 0.7108], ["O", 0.3499, 0.0278, 0.9146], ["O", 0.5996, 0.9615, 0.9013], ["O", 0.7137, 0.4939, 0.7608], ["O", 0.269, 0.6173, 0.815], ["Ga", 0.2931, 0.4582, 0.8286], ["O", 0.4629, 0.1376, 0.692], ["Ga", 0.9871, 0.3289, 0.8694], ["Zr", 0.8304, 0.3615, 0.9325], ["Ga", 0.1593, 0.5091, 0.7784], ["O", 0.5397, 0.9036, 0.7789], ["O", 0.6652, 0.325, 0.9645], ["O", 0.174, 0.0303, 0.7994], ["O", 0.9985, 0.8123, 0.7578], ["O", 0.2072, 0.362, 0.7918], ["Ga", 0.2431, 0.7265, 0.7237], ["O", 0.8312, 0.1651, 0.9617], ["O", 0.1733, 0.8363, 0.6457], ["O", 0.0116, 0.0222, 0.647], ["O", 0.1825, 0.7132, 0.9072], ["Zr", 0.9242, 0.5897, 0.7523], ["O", 0.3543, 0.1894, 0.9632], ["Ga", 0.2547, 0.2168, 0.7812], ["O", 0.7993, 0.1119, 0.748], ["Zr", 0.5123, 0.7882, 0.6793], ["O", 0.8352, 0.6866, 0.9626], ["O", 0.0106, 0.7363, 0.8471], ["O", 0.1585, 0.321, 0.6459], ["O", 0.0074, 0.8612, 0.9122], ["Ga", 0.8746, 0.8511, 0.9427], ["O", 0.4843, 0.1192, 0.8524], ["O", 0.8324, 0.6533, 0.6468], ["Ga", 0.0019, 0.165, 0.9364], ["Ga", 0.4831, 0.319, 0.671], ["Ga", 0.632, 0.5743, 0.7245], ["O", 0.8235, 0.3281, 0.7017], ["O", 0.3353, 0.6789, 0.9643], ["Zr", 0.8591, 0.5376, 0.6777], ["O", 0.4964, 0.9964, 0.6462], ["O", 0.6248, 0.2172, 0.9133], ["O", 0.9725, 0.4181, 0.761], ["O", 0.3323, 0.1579, 0.646], ["O", 0.0457, 0.6256, 0.7137], ["O", 0.8452, 0.6734, 0.714], ["O", 0.0104, 0.4977, 0.9612], ["O", 0.284, 0.8735, 0.8174], ["O", 0.5384, 0.8846, 0.8462], ["Ga", 0.579, 0.5007, 0.8636], ["O", 0.6578, 0.3264, 0.6469], ["Ga", 0.1682, 0.8729, 0.7804], ["O", 0.479, 0.5351, 0.8359], ["O", 0.6492, 0.8218, 0.6463], ["Ga", 0.6378, 0.0922, 0.7699], ["Ga", 0.489, 0.1542, 0.9447], ["O", 0.0022, 0.4908, 0.8497], ["Ga", 0.235, 0.2287, 0.8774], ["O", 0.6533, 0.9949, 0.697], ["Ga", 0.6765, 0.9812, 0.9399], ["Ga", 0.3171, 0.9684, 0.669], ["Ga", 0.5781, 0.3226, 0.7779], ["Ga", 0.8712, 0.5591, 0.8663], ["O", 0.2805, 0.894, 0.7468], ["O", 0.4282, 0.3661, 0.8896], ["O", 0.2741, 0.5029, 0.9151], ["Ga", 0.441, 0.8316, 0.8127], ["O", 0.5253, 0.0116, 0.9628], ["O", 0.9558, 0.2897, 0.91], ["O", 0.8692, 0.5034, 0.9039], ["O", 0.0748, 0.6585, 0.788], ["O", 0.2518, 0.165, 0.7431], ["Zr", 0.6761, 0.1665, 0.6747], ["Ga", 0.1243, 0.6692, 0.8296], ["Ga", 0.3036, 0.4373, 0.7247], ["O", 0.793, 0.1916, 0.8569], ["O", 0.0046, 0.0155, 0.9649], ["Ga", 0.0015, 0.8654, 0.7184], ["O", 0.3786, 0.5818, 0.6953], ["O", 0.8622, 0.9718, 0.855], ["Ga", 0.2035, 0.6041, 0.9348], ["O", 0.5345, 0.1711, 0.751], ["O", 0.1003, 0.304, 0.714], ["O", 0.1584, 0.3194, 0.9633], ["O", 0.3474, 0.6538, 0.6446], ["O", 0.1672, 0.8414, 0.964], ["Ga", 0.9349, 0.2927, 0.7294], ["O", 0.4899, 0.4964, 0.9637], ["Ga", 0.3215, 0.476, 0.6612], ["O", 0.6833, 0.2413, 0.7981], ["O", 0.1637, 0.1924, 0.9147], ["O", 0.185, 0.0547, 0.8598], ["Ga", 0.6728, 0.2466, 0.8386]]}, "definitions": "The barrier for holes is the channel's valence edge less the insulator's, and that for electrons is the insulator's conduction edge less the channel's. By our own rule, the glass's valence edge passes over one filled level for every 20 anions, which in oxides usually puts it 0.2 to 0.7 eV under the highest, and with nitrogen can put it further. Its conduction edge passes over up to as many empty levels that are spread over fewer than ten atoms.", "run_times": ["r²SCAN and HSE06 on the channel's crystal (8 atoms): 8 s on 16 vCPUs (Intel Xeon).", "melt, quench and vibrations of the glass with PET-MAD, 6 runs (117 atoms): 2,547 to 2,969 s each on 4 vCPUs (AMD EPYC).", "r²SCAN relaxation of the glass in the DFT code, 6 runs (117 atoms): 190 to 483 s each on 16 vCPUs (AMD EPYC, Intel Xeon).", "levels of the glass in the DFT code, once with HSE06 and twice with dielectric-dependent PBE0, 6 runs (117 atoms): 322 to 690 s each on 16 vCPUs (AMD EPYC, Intel Xeon).", "melt and quench of the insulator on the channel with PET-MAD, 10 runs (284 atoms): 538 to 1,814 s each on 16 vCPUs (AMD EPYC, Intel Xeon).", "r²SCAN relaxation of the stack in the DFT code, 10 runs (380 atoms): 202 to 632 s each on 16 vCPUs (Intel Xeon)."]}